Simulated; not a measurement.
{"formula": "MgCrAu6", "space_group": "P4/mmm", "property": "electric field gradients and quadrupole couplings", "method": {"name": "r²SCAN", "program": "dft", "known_error": "These runs use the DFT code's usual PAW data, as the ground state did."}, "notes": ["The gradients are for atoms at rest. Vzz is the tensor's principal value of largest size. A coupling is the size of eQVzz/h, for the isotope's tabulated quadrupole moment Q (Stone, IAEA, INDC(NDS)-0833, 2021). A site's number counts its element's sites in the structure's order.", "Spin–orbit coupling is left out, which can move the gradients at and beside Au. In our tests it moved some heavy elements' by next to nothing, and Bi's in Bi₂Se₃ by over half.", "The gradients are those of the magnetic state, whose order, uneven filling of the orbitals or slight distortion can give a site a gradient or an asymmetry that the structure's symmetry forbids. Where it makes a site's atoms differ, the largest is given. An NQR line leaves out the hyperfine field of that order, which would split it.", "The remaining notes are on the crystal's structure and ground state.", "r²SCAN puts the magnetic metals Cr, Fe and Co too low in energy beside many of their compounds, so one that has been made can seem unstable, most of all where that element is among its competing phases.", "r²SCAN can give a metal moments that are too large, or that the real one lacks, and can choose the wrong order."], "caution": "Some of these results are doubtful; see the notes after them.", "structure": {"cell": {"a": 4.093, "c": 8.215}, "sites": [["Mg", "1a", 0, 0, 0], ["Cr", "1b", 0, 0, 0.5], ["Au", "1c", 0.5, 0.5, 0], ["Au", "1d", 0.5, 0.5, 0.5], ["Au", "4i", 0, 0.5, 0.2509]], "relaxed_in": "r²SCAN", "starting_structure": "a calculated one from the Alexandria database"}, "values": {"sites": {"Mg": {"Vzz_1e21_V_per_m2": -0.05, "asymmetry": 0.0, "isotope": "25Mg", "quadrupole_coupling_size_MHz": 0.251, "highest_NQR_line_MHz": 0.075}, "Cr": {"Vzz_1e21_V_per_m2": -0.13, "asymmetry": 0.0, "isotope": "53Cr", "quadrupole_coupling_size_MHz": 0.474, "highest_NQR_line_MHz": 0.237}, "Au1": {"Vzz_1e21_V_per_m2": -8.85, "asymmetry": 0.0, "Vzz_axis": "along c", "isotope": "197Au", "quadrupole_coupling_size_MHz": 117, "highest_NQR_line_MHz": 58.5}, "Au2": {"Vzz_1e21_V_per_m2": -3.03, "asymmetry": 0.0, "Vzz_axis": "along c", "isotope": "197Au", "quadrupole_coupling_size_MHz": 40.1, "highest_NQR_line_MHz": 20.1}, "Au3": {"Vzz_1e21_V_per_m2": -5.57, "asymmetry": 0.2, "Vzz_axis": "at right angles to c", "isotope": "197Au", "quadrupole_coupling_size_MHz": 73.7, "highest_NQR_line_MHz": 37.1}}}, "ground_state": {"method": "r²SCAN", "program": "dft", "energy_above_hull_meV_per_atom": 33, "magnetic_order": "ferromagnetic", "kind_of_order_is_decided_in_this_method": false}, "notes_on_the_results": {"notes": ["By Löwdin's projections in the DFT code, Au1's d orbitals hold 9.79 electrons, and dxy + dx²−y² − (dxz + dyz)/2 − dz² is +0.02, with z along the axis of Vzz; Au2's d orbitals hold 9.73 electrons, and dxy + dx²−y² − (dxz + dyz)/2 − dz² is 0.00, with z along the axis of Vzz; Au3's d orbitals hold 9.76 electrons, and dxy + dx²−y² − (dxz + dyz)/2 − dz² is +0.01, with z along the axis of Vzz. These counts move charge from anions to cations, so they compare only between sites with like neighbours, and to about 0.03 electron. A positive imbalance makes Vzz more positive, but uneven p orbitals, which aren't counted, often outweigh it.", "The gradient at Au1, Au2 and Au3 is less sure than the known error says. Those of linear gold(I) were 11 to 38% too small, and those of square-planar gold(III) up to 1.9 mm/s off, most of all where the measured one is near zero.", "At Mg and Cr, a coarser mesh of k-points may change the gradient by up to a quarter, or by 0.04 × 10²¹ V/m² where it is small.", "The remaining notes are on the crystal's structure and ground state.", "The magnetic order is undecided, since the lowest states are too close to rank with confidence."]}, "run_times": {"this_property": ["r²SCAN single point with electric field gradients (8 atoms, 2,744 k-points, spin-polarised): 1.9 min on 16 vCPUs (Intel Xeon).", "r²SCAN single point with electric field gradients on a coarser k-mesh as a check (8 atoms, 1,352 k-points, spin-polarised): 2.2 min on 4 vCPUs (Intel Xeon).", "r²SCAN single point (8 atoms, 720 k-points, spin-polarised): 74 s on 4 vCPUs (AMD EPYC).", "Together these used 44 vCPU-minutes."]}}